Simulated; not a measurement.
{"formula": "Sn3SbAs2", "space_group": "Fmm2", "property": "plasma frequency and Fermi velocity", "method": {"name": "r²SCAN+rVV10", "program": "The DFT code and BoltzTraP2 26.3.1", "known_error": "In our tests on 28 metals, its plasma frequencies missed the measured ones by 13% in the median and were mostly too high, most of all in the magnets Fe and FeSn, at 1.7 and 2.6 times the measured."}, "notes": ["BoltzTraP2 interpolated the bands from 560 irreducible k-points. The sums over the Fermi surface are at 300 K, without spin–orbit coupling. The plasma frequency is Drude's, unscreened. All electrons are taken to have one mean free path λ, which isn't calculated. Correlations that make electrons heavier are left out."], "structure": {"cell": {"a": 5.759, "b": 17.122, "c": 6.389}, "sites": [["Sn", "4a", 0, 0, 0], ["Sn", "8c", 0, 0.1726, 0.4673], ["Sb", "4a", 0, 0, 0.5514], ["As", "8c", 0, 0.1675, 0.0449]], "relaxed_in": "r²SCAN+rVV10", "starting_structure": "a calculated one from the Alexandria database"}, "values": {"plasma_frequency_eV": 6.48, "rms_fermi_velocity_1e5_m_per_s": 12.3, "resistivity_times_mean_free_path_1e-16_ohm_m2": 15.1, "lowest_plasma_frequency_eV": 2.86, "highest_plasma_frequency_eV": 7.98, "resistivity_times_mean_free_path_along_best_axis_1e-16_ohm_m2": 10.0, "resistivity_times_mean_free_path_along_worst_axis_1e-16_ohm_m2": 57.6}, "ground_state": {"method": "r²SCAN+rVV10", "program": "dft", "energy_above_hull_meV_per_atom": 22, "magnetic_order": "none"}, "notes_on_the_results": {"notes": ["The plasma frequency is 7.98 eV along a, 7.36 along b and 2.86 along c, with a root mean square of 6.48. On their own k-mesh, these sums have 0.28 states per eV and atom at the Fermi level.", "The resistivity times λ is 10.0 × 10⁻¹⁶ Ω m² along a, 12.3 along b and 57.6 along c, with a harmonic mean of 15.1."]}, "run_times": {"this_property": ["r²SCAN+rVV10 single point with band energies (6 atoms, 288 k-points, bands at 102 k-points): 20 s on 4 vCPUs (AMD EPYC).", "r²SCAN+rVV10 single point with band energies, 4 runs (6 atoms, 288 k-points): from 18 s (bands at 221 k-points) to 22 s (bands at 320 k-points) on 16 vCPUs (AMD EPYC), summing to 79 s.", "BoltzTraP2, band interpolation and Boltzmann transport, 3 runs (6 atoms, 4 bands): from 9 s (102 irreducible k-points) to 10 s (560 irreducible k-points) on 4 vCPUs (AMD EPYC), summing to 29 s.", "Together these used 24 vCPU-minutes."]}}